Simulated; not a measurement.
{"formula": "La3ZnO6", "space_group": "Cmc2_1", "property": "magnetic moments under pressure", "method": {"name": "r²SCAN, from cells of slightly less and more volume with the shape and atoms relaxed, at 0 K", "program": "dft", "known_error": "In our tests of r²SCAN on three strongly magnetic metals, the net moment's fall with pressure was within 12% of the measured one in two of them, but three times too small in YFe₂, and in 29 crystals whose d ln m/d ln V was 1 or more, another meta-GGA found no magnetic order in half, and typically differed by a factor of two in the rest."}, "notes": ["The remaining notes are on the crystal's structure and ground state.", "Without a U, r²SCAN can turn an insulating oxide or halide with moments into a metal.", "r²SCAN can give a metal moments that are too large, or that the real one lacks, and can choose the wrong order."], "values": {"log_moment_slope_with_log_volume": 0.14, "hydrostatic_bulk_modulus_GPa": 109}, "structure": {"cell": {"a": 9.515, "b": 11.753, "c": 5.7}, "sites": [["La", "4a", 0, 0.106, 0], ["La", "8b", 0.1978, 0.389, 0.0403], ["Zn", "4a", 0, 0.3054, 0.5737], ["O", "4a", 0, 0.2892, 0.2422], ["O", "4a", 0, 0.4629, 0.7069], ["O", "8b", 0.1551, 0.2393, 0.7533], ["O", "8b", 0.1574, 0.0118, 0.2729]], "relaxed_in": "r²SCAN", "starting_structure": "a calculated one from the Alexandria database"}, "ground_state": {"method": "r²SCAN", "program": "dft", "energy_above_hull_meV_per_atom": 89, "magnetic_order": "ferromagnetic"}, "notes_on_the_results": {"notes": ["With 2% less and more volume (steps of 0.02 in ln V), and the shape and atoms relaxed, in the same magnetic order, the pressure changes by +2.33 and −2.01 GPa, which is a bulk modulus of 109 GPa. Each 1% of volume changes a by 0.38%, b by 0.34% and c by 0.27%.", "The integral of the spin density's size, which is 0.12 μB per atom, changes by −0.47% when squeezed and by +0.09% when stretched, so d ln m/d ln V is 0.14. The net moment doesn't change."]}, "run_times": {"this_property": ["r²SCAN relaxation in a fixed cell, 6 runs (20 atoms, 288 k-points, spin-polarised): from 72 s (3 steps) to 4.1 min (7 steps) on 16 vCPUs (AMD EPYC), summing to 15 min."]}}